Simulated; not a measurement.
{"formula": "Tl3PmDy2S6", "space_group": "C2/m", "property": "relaxed structure and formation energy", "method": {"name": "r²SCAN+rVV10", "program": "our DFT code"}, "notes": ["A learned potential took the relaxation's first steps, and DFT finished it. No distortion of lower symmetry was looked for, except any that an order of spins or orbitals brings, so the crystal may be unstable against one.", "The values with spin–orbit coupling rest on a further run, with no atom moved. All the others leave it out. In our tests on six compounds, our DFT code and VASP differed by 0.01 eV per atom on average in the coupling's effect on the formation energy.", "The hull is built from a list of measured and predicted phases of these elements, in the same method. Most of those were relaxed by a learned potential and then loosely by DFT, which in a few left the potential's cell as it was.", "The density takes Pm's mass number as 145.", "A label such as Tl1 counts that element's sites, in the structure's order.", "Our list of phases has no other structure of this formula, so none was compared.", "Pm and Dy are calculated as trivalent, with their 4f electrons held in the core, so those moments and levels are left out. Their PAW files are pslibrary's, regenerated with an added f projector that was set by agreement with VASP.", "Holding 4f in the core leaves false steps in formation energy from one lanthanide to the next. The energy above the hull mostly cancels these steps. A frozen 4f shell overstates the lanthanides' contraction. In our r²SCAN tests against measured cells, insulators' volumes were typically 2% too large with Pr or Nd and 1 to 2% too small with Dy to Tm, against 0.5% too large with Y, La or Lu.", "Promethium has no stable isotope, so this crystal is radioactive.", "The gap in r²SCAN+rVV10 is typically 20 to 30% too narrow, by our tests.", "Its values with spin–orbit coupling are our DFT code's without it, plus the changes that VASP finds in r²SCAN, since our DFT code can't add it with our PAW files that hold 4f electrons in the core."], "structure": {"cell": {"a": 6.976, "b": 12.08, "c": 7.804, "beta": 107.33}, "sites": [["Tl", "2a", 0, 0, 0], ["Tl", "4g", 0, 0.3346, 0], ["Pm", "2d", 0, 0.5, 0.5], ["Dy", "4h", 0, 0.1667, 0.5], ["S", "4i", 0.226, 0, 0.7007], ["S", "8j", 0.238, 0.3295, 0.7024]], "relaxed_in": "r²SCAN+rVV10", "before_relaxation": {"source": "a calculated one from the Alexandria database", "space_group": "C2/m", "cell": {"a": 7.051, "b": 12.213, "c": 7.873, "beta": 107.36}, "sites": [["Tl", "2a", 0, 0, 0], ["Tl", "4g", 0, 0.334, 0], ["Pm", "2d", 0, 0.5, 0.5], ["Dy", "4h", 0, 0.1666, 0.5], ["S", "4i", 0.2259, 0, 0.6985], ["S", "8j", 0.2368, 0.3298, 0.6999]]}}, "values": {"formation_energy_eV_per_atom": -1.722, "energy_above_hull_meV_per_atom": 2, "band_gap_eV": 1.81, "gap_is_direct": false, "least_direct_gap_eV": 2.18, "density_g_per_cm3": 6.75, "volume_Å3_per_atom": 26.16, "magnetic_order_without_4f_moments": "none", "formation_energy_with_spin_orbit_eV_per_atom": -1.687, "band_gap_with_spin_orbit_eV": 1.71, "least_direct_gap_with_spin_orbit_eV": 1.99, "dimensions_of_bonding": 3, "is_polar": false, "nearest_neighbours_Å": {"Dy–S": 2.74, "Pm–S": 2.81, "Tl–S": 3.18}, "neighbours": {"Tl1": "6 S (2 at 3.18 and 4 at 3.23 Å) [TlS₆ octahedron, angles 77 to 103°]", "Tl2": "6 S (2 at 3.18 and 4 at 3.23 Å) [TlS₆ octahedron, angles 77 to 104°]", "Pm": "6 S (2 at 2.81 and 4 at 2.82 Å) [PmS₆ octahedron, angles 86 to 94°]", "Dy": "6 S (2 at 2.74 and 4 at 2.75 Å) [DyS₆ octahedron, angles 86 to 93°]", "S1": "2 Dy at 2.74 Å, 1 Pm at 2.81 Å and 3 Tl (1 at 3.18 and 2 at 3.23 Å)", "S2": "2 Dy at 2.75 Å, 1 Pm at 2.82 Å and 3 Tl (1 at 3.18 and 2 at 3.23 Å)"}, "shortest_distances_of_other_pairs_Å": {"Tl–Tl": 4.0}, "lowest_mixture_of_other_formulas": [{"formula": "TlDyS2", "space_group": "R-3m", "share_of_atoms": 0.667, "formation_energy_eV_per_atom": -1.739, "structure_is_from": "the Materials Project"}, {"formula": "TlPmS2", "space_group": "R-3m", "share_of_atoms": 0.333, "formation_energy_eV_per_atom": -1.695, "structure_is_by_analogy": true}], "energy_above_that_mixture_meV_per_atom": 2}, "repeats": [{"of": "relaxation and ground state", "report": ["VASP relaxed Tl₃PmDy₂S₆ again in r²SCAN+rVV10, from our DFT code's structure but with its own starting spins, with VASP's own PAW files and energies of the elements. Our DFT code's values are in brackets.", "It has space group C2/m, with a = 6.979 Å (6.976 Å), b = 12.084 Å (12.080 Å), c = 7.806 Å (7.804 Å), β = 107.33° (107.33°), and no atom shifted by more than 0.003 Å within the cell.", "Formation energy: −1.730 eV per atom (−1.722).", "Volume: 26.18 Å³ per atom (26.16).", "Gap: 1.83 eV (1.81).", "VASP holds the 4f electrons of Pm and Dy in the core too. The f projector that our DFT code uses there was set by agreement with VASP, so this repeat isn't wholly independent."], "run_times": {"this_calculation": ["The learned potential PET-OMat, finite-difference Hessian to precondition DFT's relaxation, 2 runs (12 atoms): 10 to 11 s each on 4 vCPUs (Intel Xeon)."]}}], "notes_on_the_results": {"notes": ["Through its 6 S, each Tl shares edges with 6 Tl, 2 Pm and 4 Dy, and corners with 2 Pm and 4 Dy. Through its 6 S, Pm shares edges with 6 Tl and 6 Dy, and corners with 6 Tl. Through its 6 S, Dy shares edges with 6 Tl, 3 Pm and 3 Dy, and corners with 6 Tl.", "The formation energy is relative to hcp Tl, double hcp Pm, hcp Dy (taken without spin, though weak 5d moments would lower that metal by about 20 meV per atom in r²SCAN with 4f frozen) and orthorhombic S₈.", "No moments survive from a start with parallel spins.", "The band gap is indirect, from the zone-boundary point k = (0, 0, 0.5) to a point near k = (0.55, 0.37, −0.5). The least direct gap lies at the zone-boundary point k = (0, 0, 0.5). Here k is in the reciprocal axes of the conventional cell.", "In VASP's r²SCAN, the gap with spin–orbit coupling is 1.78 eV, against 1.87 eV without it."], "on_the_method": {"known_error": "On compounds with a large volume per atom in our tests, it missed measured formation enthalpies by 0.06 eV per atom and volumes by 1.7% on average. Its competing phases and elements may have used any of our builds. Put on one zero, their energies agreed within 0.13 meV per atom in nine of ten, but about one magnetic run in fifty ended in another state."}}, "run_times": {"relaxation_and_ground_state": ["The learned potential PET-OMat, first guess at the structure, which DFT may not use (12 atoms): 8 s on 4 vCPUs (Intel Xeon).", "Our DFT code, r²SCAN+rVV10 single point (12 atoms, 30 k-points, spin-polarised): 28 s on 4 vCPUs (Intel Xeon).", "Our DFT code, r²SCAN+rVV10 relaxation, 2 runs (12 atoms): 8 s (30 k-points, 6 steps) and 16 s (135 k-points, 3 steps) on 16 vCPUs (Intel Xeon).", "Our DFT code, r²SCAN+rVV10 single point with band energies, 2 runs (12 atoms, 30 k-points): 10 s (bands at 45 k-points) and 14 s (bands at 77 k-points) on 16 vCPUs (Intel Xeon).", "Our DFT code, r²SCAN+rVV10 single point with band energies (12 atoms, 30 k-points, bands at 17 k-points): 16 s on 4 vCPUs (Intel Xeon)."]}}